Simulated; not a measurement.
{"formula": "Ag2Sc2TiS6", "space_group": "P-31m", "property": "electric field gradients and quadrupole couplings", "method": {"name": "r²SCAN", "program": "dft", "known_error": "In our tests on 74 crystals, 83 quadrupole couplings of various elements lay typically 10% from the measured ones, and within 25% four times in five, though small ones can be far off."}, "notes": ["The gradients are for atoms at rest. Vzz is the tensor's principal value of largest size. A coupling is the size of eQVzz/h, for the isotope's tabulated quadrupole moment Q (Stone, IAEA, INDC(NDS)-0833, 2021).", "The remaining notes are on the crystal's structure and ground state.", "r²SCAN puts Cu's and Ag's filled d levels too high, so such a compound's gap is typically 0.6 to 1.1 eV too narrow, and can close."], "caution": "Some of these results are doubtful; see the notes after them.", "values": {"sites": {"Ag": {"Vzz_1e21_V_per_m2": -0.81, "asymmetry": 0.0}, "Sc": {"Vzz_1e21_V_per_m2": -0.115, "asymmetry": 0.0, "Vzz_axis": "along c", "isotope": "45Sc", "quadrupole_coupling_size_MHz": 0.613, "highest_NQR_line_MHz": 0.131}, "Ti": {"Vzz_1e21_V_per_m2": -0.62, "asymmetry": 0.0, "isotope": "49Ti", "quadrupole_coupling_size_MHz": 3.71, "highest_NQR_line_MHz": 0.796}, "S": {"Vzz_1e21_V_per_m2": -3.75, "asymmetry": 0.92, "isotope": "33S", "quadrupole_coupling_size_MHz": 6.29, "highest_NQR_line_MHz": 3.56}}}, "structure": {"cell": {"a": 6.267, "c": 6.348}, "sites": [["Ag", "2c", "1/3", "2/3", 0], ["Sc", "2d", "1/3", "2/3", 0.5], ["Ti", "1b", 0, 0, 0.5], ["S", "6k", 0.3187, 0, 0.2746]], "relaxed_in": "r²SCAN", "starting_structure": "a calculated one from the Alexandria database"}, "ground_state": {"method": "r²SCAN", "program": "dft", "energy_above_hull_meV_per_atom": 18, "magnetic_order": "none"}, "notes_on_the_results": {"notes": ["Where the asymmetry is near 1, Vzz's sign and axis say little."]}, "run_times": {"this_property": ["r²SCAN single point with electric field gradients (11 atoms, 6×6×6 k-mesh): 10 s on 4 vCPUs (AMD EPYC)."]}}